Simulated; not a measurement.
{"formula": "Y5Ga2Sn2", "space_group": "Cmce", "property": "electric field gradients and quadrupole couplings", "method": {"name": "r²SCAN", "program": "dft", "known_error": "In our tests on 74 crystals, 83 quadrupole couplings of various elements lay typically 10% from the measured ones, and within 25% four times in five, though small ones can be far off."}, "notes": ["The gradients are for atoms at rest. Vzz is the tensor's principal value of largest size. A coupling is the size of eQVzz/h, for the isotope's tabulated quadrupole moment Q (Stone, IAEA, INDC(NDS)-0833, 2021). A site's number counts its element's sites in the structure's order.", "Spin–orbit coupling is left out, which can move the gradients at and beside Sn. In our tests it moved some heavy elements' by next to nothing, and Bi's in Bi₂Se₃ by over half."], "caution": "Some of these results are doubtful; see the notes after them.", "structure": {"cell": {"a": 15.46, "b": 7.97, "c": 7.856}, "sites": [["Y", "4a", 0, 0, 0], ["Y", "16g", 0.1331, 0.1756, 0.327], ["Ga", "8f", 0, 0.1192, 0.6201], ["Sn", "8d", 0.209, 0, 0]], "relaxed_in": "r²SCAN", "starting_structure": "a calculated one from the Alexandria database"}, "values": {"sites": {"Y1": {"Vzz_1e21_V_per_m2": -0.92, "asymmetry": 0.51}, "Y2": {"Vzz_1e21_V_per_m2": 3.82, "asymmetry": 0.38}, "Ga": {"Vzz_1e21_V_per_m2": 4.57, "asymmetry": 0.27, "Vzz_axis": "towards a neighbouring Ga", "isotope": "69Ga", "quadrupole_coupling_size_MHz": 18.9, "highest_NQR_line_MHz": 9.56}, "Sn": {"Vzz_1e21_V_per_m2": 13.5, "asymmetry": 0.09}}}, "ground_state": {"method": "r²SCAN", "program": "dft", "energy_above_hull_meV_per_atom": 55, "magnetic_order": "none"}, "notes_on_the_results": {"notes": ["By Löwdin's projections, Ga's p orbital along the axis of Vzz holds 0.78 electrons, and the two across it 0.97 each on average. These counts move charge from anions to cations, so they compare only between sites with like neighbours, and to about 0.03 electron. In our tests an imbalance of under 0.2 electron followed the gradient poorly.", "At Y1, Y2 and Sn, a coarser mesh of k-points may change the gradient by up to a quarter, or by 0.04 × 10²¹ V/m² where it is small."]}, "run_times": {"this_property": ["r²SCAN single point with electric field gradients, 2 runs (18 atoms): 18 s (200 k-points) and 50 s (448 k-points) on 16 vCPUs (Intel Xeon).", "r²SCAN single point (18 atoms, 200 k-points): 40 s on 16 vCPUs (Intel Xeon).", "Together these used 29 vCPU-minutes."]}}